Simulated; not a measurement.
{"formula": "HfTi2InN", "space_group": "P4/mmm", "property": "optical response and colour of a metal", "method": {"name": "r²SCAN", "program": "dft", "known_error": "In our tests on 21 metals, its reflectance near 633 nm missed the measured one by 4 percentage points in the median, but by 19 to 28 in copper, TiN and AuAl₂, and in an earlier test by 38 in VN."}, "notes": ["The spectrum is that of independent particles, without local fields or spin–orbit coupling. The free electrons' damping isn't calculated, but taken as 0.1 eV. The transitions between bands are smeared by 0.1 eV, and their lifetimes, which would smooth peaks and dips, are left out.", "A reflectance is a flat surface's at normal incidence, and the colour is that of its mirror reflection in daylight. They and ε are means over polarisations. The film is free-standing and has that mean ε, and the sunlight is AM1.5G. The sphere is far smaller than the wavelength, and a value for a range is a mean over photon energy. The dip is the lowest clear local minimum from 390 to 750 nm, and its place is only rough.", "These are the figures of the magnetic order that is given, and can change much with that order. The plasma energy and colour can be far off if the moments are false.", "The lowest plasmon is taken as the first energy at which ε₁ rises through zero with an ε₂ under 2, or under 5 if that zero is sharp. The strongest peak of energy loss can lie far higher. Over 8 eV ε₁ often grazes zero, so the plasmon can be many eV wide, and another zero could have counted. Its energy hasn't been tested against measurement."], "caution": "The crystal's structure or ground state is in some doubt; see the notes after the results.", "values": {"unscreened_plasma_energy_of_free_electrons_eV": 1.76, "polarisation_of_plasmon_and_onset": "none, as they are those of the mean ε", "lowest_plasmon_eV": 16.54, "interband_onset_eV": null, "reflectance_percent": {"450 nm": 52, "550 nm": 54, "633 nm": 43, "650 nm": 43}, "permittivity_at_633_nm": {"ε1": 12, "ε2": 15}, "dip_in_reflectance": {"wavelength_nm": 660, "reflectance_percent": 42}, "interband_ε2": {"0.5 eV": 58, "0.75 eV": 40, "1 eV": 31, "1.25 eV": 23, "1.5 eV": 18, "2 eV": 16, "3 eV": 17, "5 eV": 7.0}, "colour_CIELAB": {"L*": 77, "a*": -7, "b*": -1, "C*": 7}, "sunlight_absorbed_by_an_opaque_piece_percent": 48, "daylight_through_a_10_nm_film_percent": 19, "width_of_hyperbolic_range_eV": 0.0, "absorption_of_a_small_sphere_in_water_um2_per_um3": {"400 to 700 nm": 12, "700 to 1350 nm": 5.8}, "mean_interband_ε2_from_800_to_2500_nm": 32}, "structure": {"cell": {"a": 4.171, "c": 4.517}, "sites": [["Hf", "1a", 0, 0, 0], ["Ti", "2e", 0, 0.5, 0.5], ["In", "1c", 0.5, 0.5, 0], ["N", "1b", 0, 0, 0.5]], "relaxed_in": "r²SCAN", "starting_structure": "a calculated one from the Alexandria database"}, "ground_state": {"method": "r²SCAN", "program": "dft", "energy_above_hull_meV_per_atom": 51, "magnetic_order": "antiferromagnetic"}, "notes_on_the_results": {"notes": ["The mean ε₁ first rises through zero at 0.12 eV, but with an ε₂ of 190 that is too damped to count as a plasmon. The lowest zero that is sharp, or has little loss, is the plasmon at 16.54 eV.", "Up to 8 eV, the mean ε₂ of the transitions between bands has local peaks of 27 at 2.3 eV and 9.0 at 5.9 eV. It is already over 1 at 0.3 eV, the lowest energy that is looked at, so no onset is given. A clear window, in which it stays under 1 just above the plasmon, is looked for only where the plasmon lies under 5 eV.", "At 633 nm, depending on the polarisation, it reflects 46% across c and 38% along c, a contrast of 8 points.", "Between 0.5 and 5 eV, a small sphere of it in water absorbs with its most prominent peak at 4.94 eV, where its cross-section for each volume is 63 μm² per μm³ and ε is −0.30 + 6.5i for the polarisation that absorbs most. The sphere's plasmon needs ε₁ near −3.5 and a small ε₂.", "From 3.27 eV to 4.36 eV, ε₁ is negative for one polarisation and positive for another, and that is the widest of several such stretches. But to count as hyperbolic it has to be larger in size than ε₂ in both, and no such range is 0.05 eV wide. Within that stretch it comes nearest at 4.23 eV, where ε is −1.9 + 10i across c and 2.5 + 13i along c.", "The remaining notes are on the crystal's structure and ground state.", "DFT often gives a metal weak moments that the real one lacks, so this one's may not be real."]}, "run_times": {"this_property": ["r²SCAN single point with independent-particle optics (10 atoms, 576 k-points, 288-point k-mesh for the optics, 147 bands, k·p interpolation between the k-points, spin-polarised): 65 s on 16 vCPUs (AMD EPYC)."]}}